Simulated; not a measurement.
{"material": "amorphous SiO₂/largely crystalline HfO₂ with an oxide layer of 50% Dy and 50% Li", "family": "dipole layers between amorphous silica and largely crystalline hafnia", "design": {"dopant": "Li", "codopant": "Dy", "share": 50}, "added_cations_1e14_per_cm2": {"Dy": 3.63, "Li": 3.63}, "method": "Learned potentials made this structure. NEP89 quenched the two films, and PET-MAD relaxed them, and then, with every mass set to 25 u, melted the middle of the stack at 5000 K, held it at 3200 K for 4.5 ps, cooled it to 1400 K in 9 ps and then to 100 K, and relaxed it. r²SCAN in our DFT code at 500 eV (PAW, Γ point, dipole correction) then relaxed it for up to 12 steps, towards 0.12 eV/Å. Atoms tagged 0 stayed where the potentials put them, and those tagged 2 moved as one body. The undoped stacks' and crystalline oxides' values were calculated beforehand in our DFT code, with the same PAW files. A threshold shift is the vacuum step of a blank, which is the same stack with a layer of HfO₂, less this stack's. The learned potential is poor for open 4f shells, so it melted Y in place of Dy, and only the DFT relaxation tells the two apart. There Dy is trivalent, with its 4f electrons held in the core, so their levels are left out of the gap.", "check_against_measurements": "This method missed its check: for six elements, differences between mean shifts were 0.32 V off, where 0.25 was allowed and predicting no change gives 0.44. That supports a large change's direction, and not its size. The other quantities are unchecked. Measured with Dy alone, in other stacks: about −0.25 V from a 1 nm cap, of which an unknown share reached the interface (Van Elshocht et al., Journal of Vacuum Science and Technology B 27, 209, 2009). No measured shift was compared for Li.", "limits": "There is no silicon channel, gate metal or fixed charge, and the layer was put at the interface by hand. The potentials have no explicit long-range electrostatics. PET-MAD's energies favour large dipoles more than r²SCAN's do, so it probably exaggerates differences between layers. The slab's free faces can set its gap. The melt's height is fixed by an assumed volume for each oxide, which the added thickness mostly repeats.", "note": "This is one small glass. Its step scatters from glass to glass by 0.6 to 1.2 V, depending on the layer, so only the mean of many is a prediction. A state's shares are as our DFT code divides it among the atoms, and another division would give other shares.", "caution": "Some of these results are doubtful; see the notes after them.", "zero_of_the_shifts": "The blank only adds HfO₂ to HfO₂, which should shift nothing, yet its vacuum step lies 0.26 ± 0.05 V from that of the stack with no layer, for an unknown cause. So the zero of these shifts is unsure by about that much, and those from the blank were mostly more negative than the measured ones.", "threshold_shift_of_all_cells_V": {"mean": -0.614, "standard_error": 0.071, "cells": 128, "mean_from_the_stack_with_no_layer": -0.349}, "r2SCAN": {"vacuum_step_hafnia_less_silica_eV": -0.771, "slab_gap_eV": 4.132, "highest_filled_state_shares": {"O": 0.95, "Si": 0.0, "Hf": 0.02, "Li": 0.0, "Dy": 0.02}, "lowest_empty_state_shares": {"O": 0.44, "Si": 0.0, "Hf": 0.56, "Li": 0.0, "Dy": 0.0}, "threshold_shift_V": -0.459, "largest_force_left_eV_per_angstrom": 0.118, "dopants": {"Dy": {"effective_coordination_number": 5.26, "oxygen_bond_angstrom": 2.27, "share_of_its_oxygens_on_Si": 0.56, "share_of_its_oxygens_on_Hf": 0.56}, "Li": {"effective_coordination_number": 3.27, "oxygen_bond_angstrom": 1.981, "share_of_its_oxygens_on_Si": 0.36, "share_of_its_oxygens_on_Hf": 0.64}}, "Si_O_Si_bridges": 43, "oxygens_on_one_Si": 10, "O_O_bonds": 0}, "structure_from_the_learned_potentials": {"cell_angstrom": [10.5, 10.5, 28.0], "elements": "O Si O O Si Si O O O O O Si O Si O Si O O Si O O O O Si Si O Si O Si O Si O O O Si Si O O Si O O O Si O Si O Si Si Si O O O Si Si O O O Si O O O O O O O Si O O O O O O O O O Hf Hf O O O O O O O O Hf O O O O O O O Hf O O O O O O Hf Hf O O O O Hf O Hf Hf O O O Hf Hf O O O O Hf O O O Hf O Hf O O O Hf Hf Hf O Hf O Hf O Hf Hf Hf Hf O O Hf Li O Li Dy Dy O O Li O O O O O Li Dy Dy", "tags": "1000001100100110001011011011110010101011100100010011000011100010000010102122111222221221122212122111122111111221111212211121222222222211112211111111111111111111", "positions_angstrom": [[8.509, 9.264, 9.439], [5.124, 1.172, 6.051], [5.323, 3.706, 8.389], [8.865, 1.651, 5.754], [7.66, 2.62, 6.273], [10.136, 1.412, 6.724], [10.284, 0.986, 9.956], [3.882, 0.4, 10.211], [8.237, 4.099, 6.02], [4.528, 6.225, 8.395], [3.78, 9.75, 13.463], [8.641, 9.618, 7.881], [7.549, 8.554, 5.029], [4.708, 1.5, 11.053], [3.695, 2.697, 11.401], [0.167, 6.698, 8.415], [8.772, 8.165, 7.179], [3.753, 8.69, 8.856], [2.971, 10.033, 9.225], [9.89, 0.076, 7.602], [9.368, 3.367, 10.398], [5.353, 0.995, 12.418], [0.75, 8.021, 7.619], [9.173, 8.306, 10.56], [2.77, 8.494, 13.446], [2.434, 0.303, 7.915], [6.35, 7.659, 11.271], [10.088, 9.275, 11.47], [2.503, 3.672, 10.857], [3.307, 4.622, 9.816], [5.025, 7.752, 8.44], [9.002, 6.321, 5.211], [5.995, 1.888, 10.13], [10.246, 2.674, 7.753], [0.595, 10.479, 10.936], [6.013, 2.256, 8.586], [2.802, 7.573, 12.136], [3.163, 4.462, 6.992], [10.412, 2.53, 9.46], [2.002, 4.484, 12.157], [5.906, 8.966, 12.099], [3.552, 1.296, 5.671], [1.809, 5.321, 6.69], [1.359, 0.662, 12.121], [9.44, 5.14, 6.239], [1.423, 5.681, 8.242], [2.34, 0.419, 6.305], [9.128, 3.524, 12.039], [8.935, 7.883, 5.57], [7.305, 10.165, 7.156], [1.641, 9.565, 10.035], [7.583, 3.294, 12.531], [4.047, 4.688, 8.384], [1.264, 8.144, 6.07], [5.156, 1.198, 7.689], [0.493, 4.634, 5.969], [6.059, 7.852, 9.682], [5.337, 10.06, 13.149], [10.044, 2.572, 13.018], [9.471, 5.82, 7.716], [0.996, 1.225, 5.899], [10.416, 8.448, 5.166], [10.252, 7.207, 9.901], [2.024, 6.709, 5.823], [6.22, 2.295, 5.561], [6.49, 9.203, 6.108], [7.465, 2.416, 7.877], [5.609, 8.139, 6.964], [8.004, 7.555, 11.377], [2.268, 9.375, 5.782], [1.406, 2.97, 9.899], [5.518, 10.246, 5.374], [4.427, 4.998, 22.921], [8.295, 4.917, 15.34], [6.911, 10.247, 21.153], [8.386, 3.247, 22.54], [6.367, 6.613, 18.638], [6.489, 10.153, 17.55], [3.156, 7.415, 14.642], [1.661, 3.244, 21.154], [4.429, 8.496, 22.917], [6.908, 3.248, 21.157], [9.634, 3.256, 20.953], [4.429, 1.497, 22.918], [5.294, 5.118, 14.594], [5.796, 4.998, 21.448], [4.387, 10.249, 20.96], [5.806, 1.52, 19.375], [5.249, 6.549, 17.121], [1.662, 6.744, 21.156], [1.987, 1.492, 22.968], [9.681, 1.499, 22.906], [0.595, 1.462, 18.798], [0.548, 4.994, 21.439], [8.876, 3.15, 17.975], [7.241, 8.498, 22.968], [1.986, 4.992, 22.969], [8.136, 7.831, 18.333], [0.464, 2.414, 15.636], [5.676, 4.852, 19.379], [4.808, 10.279, 18.755], [0.551, 8.493, 21.437], [4.383, 6.749, 20.962], [5.768, 6.341, 12.003], [3.38, 1.22, 18.464], [9.039, 10.388, 17.515], [7.715, 10.094, 15.708], [8.043, 8.121, 15.582], [3.98, 5.162, 16.333], [0.552, 1.493, 21.436], [7.242, 1.496, 22.967], [0.851, 8.603, 19.379], [9.153, 0.132, 14.502], [1.717, 10.229, 18.425], [4.553, 3.119, 18.795], [1.987, 8.495, 22.968], [7.943, 1.908, 15.932], [6.91, 6.747, 21.158], [1.664, 10.244, 21.151], [9.852, 1.717, 17.124], [2.545, 6.631, 17.094], [2.609, 4.766, 14.884], [9.68, 4.999, 22.913], [7.422, 3.693, 16.684], [9.682, 8.495, 22.908], [8.387, 6.745, 22.541], [4.382, 3.252, 20.962], [9.634, 6.748, 20.952], [7.24, 4.997, 22.971], [3.132, 3.243, 22.546], [8.388, 10.245, 22.538], [5.799, 1.496, 21.446], [9.637, 10.248, 20.952], [3.134, 10.243, 22.544], [5.974, 8.587, 19.414], [8.921, 6.655, 16.465], [3.09, 4.152, 17.984], [1.467, 6.739, 18.768], [3.133, 6.743, 22.546], [5.8, 8.497, 21.446], [7.897, 9.614, 18.929], [1.34, 8.997, 14.034], [0.056, 6.449, 15.07], [1.396, 7.771, 15.79], [1.508, 3.385, 18.834], [9.442, 5.028, 12.6], [9.208, 4.378, 19.268], [3.707, 5.695, 13.141], [0.624, 0.683, 14.122], [5.435, 3.56, 17.006], [0.098, 7.202, 17.426], [1.581, 7.764, 10.817], [6.184, 10.19, 14.485], [3.323, 9.049, 18.448], [7.84, 5.457, 17.806], [0.612, 5.053, 19.317], [1.214, 9.75, 16.597], [8.283, 1.87, 13.891], [0.54, 4.373, 14.167], [7.212, 5.249, 13.391]]}, "structure_after_r2SCAN": {"cell_angstrom": [10.5, 10.5, 28.0], "elements": "O Si O O Si Si O O O O O Si O Si O Si O O Si O O O O Si Si O Si O Si O Si O O O Si Si O O Si O O O Si O Si O Si Si Si O O O Si Si O O O Si O O O O O O O Si O O O O O O O O O Hf Hf O O O O O O O O Hf O O O O O O O Hf O O O O O O Hf Hf O O O O Hf O Hf Hf O O O Hf Hf O O O O Hf O O O Hf O Hf O O O Hf Hf Hf O Hf O Hf O Hf Hf Hf Hf O O Hf Li O Li Dy Dy O O Li O O O O O Li Dy Dy", "tags": "1000001100100110001011011011110010101011100100010011000011100010000010102122111222221221122212122111122111111221111212211121222222222211112211111111111111111111", "positions_angstrom": [[8.532, 9.262, 9.439], [5.124, 1.172, 6.051], [5.323, 3.706, 8.389], [8.865, 1.651, 5.754], [7.66, 2.62, 6.273], [10.136, 1.412, 6.724], [10.292, 0.967, 9.967], [3.865, 0.419, 10.198], [8.237, 4.099, 6.02], [4.528, 6.225, 8.395], [3.882, 9.656, 13.421], [8.641, 9.618, 7.881], [7.549, 8.554, 5.029], [4.72, 1.495, 11.036], [3.756, 2.736, 11.369], [0.167, 6.698, 8.415], [8.772, 8.165, 7.179], [3.753, 8.69, 8.856], [2.967, 10.028, 9.223], [9.89, 0.076, 7.602], [9.437, 3.387, 10.318], [5.337, 0.994, 12.412], [0.75, 8.021, 7.619], [9.208, 8.312, 10.56], [2.93, 8.363, 13.267], [2.434, 0.303, 7.915], [6.4, 7.651, 11.201], [10.101, 9.282, 11.482], [2.506, 3.627, 10.798], [3.296, 4.633, 9.804], [5.025, 7.752, 8.44], [9.002, 6.321, 5.211], [6.018, 1.856, 10.12], [10.246, 2.674, 7.753], [0.622, 10.464, 10.937], [6.013, 2.256, 8.586], [3.024, 7.509, 11.92], [3.163, 4.462, 6.992], [10.452, 2.495, 9.432], [1.973, 4.435, 12.071], [5.976, 8.993, 11.975], [3.552, 1.296, 5.671], [1.809, 5.321, 6.69], [1.456, 0.634, 12.08], [9.44, 5.14, 6.239], [1.423, 5.681, 8.242], [2.34, 0.419, 6.305], [9.202, 3.501, 11.96], [8.935, 7.883, 5.57], [7.305, 10.165, 7.156], [1.638, 9.538, 10.016], [7.651, 3.29, 12.427], [4.047, 4.688, 8.384], [1.264, 8.144, 6.07], [5.156, 1.198, 7.689], [0.493, 4.634, 5.969], [6.116, 7.852, 9.618], [5.416, 10.033, 13.079], [10.114, 2.518, 12.896], [9.471, 5.82, 7.716], [0.996, 1.225, 5.899], [10.416, 8.448, 5.166], [10.281, 7.211, 9.901], [2.024, 6.709, 5.823], [6.22, 2.295, 5.561], [6.49, 9.203, 6.108], [7.465, 2.416, 7.877], [5.609, 8.139, 6.964], [8.048, 7.519, 11.349], [2.268, 9.375, 5.782], [1.487, 2.865, 9.81], [5.518, 10.246, 5.374], [4.558, 4.909, 22.662], [8.42, 4.837, 15.174], [7.042, 10.158, 20.894], [8.517, 3.158, 22.281], [6.508, 6.526, 18.407], [6.671, 10.07, 17.33], [3.308, 7.261, 14.433], [1.792, 3.155, 20.895], [4.56, 8.407, 22.658], [7.039, 3.159, 20.898], [9.765, 3.167, 20.694], [4.56, 1.408, 22.658], [5.418, 5.021, 14.393], [5.927, 4.909, 21.188], [4.518, 10.16, 20.701], [5.934, 1.428, 19.122], [5.433, 6.464, 16.87], [1.792, 6.655, 20.897], [2.118, 1.403, 22.708], [9.812, 1.41, 22.647], [0.732, 1.372, 18.63], [0.679, 4.906, 21.18], [8.989, 3.061, 17.814], [7.372, 8.41, 22.709], [2.117, 4.903, 22.71], [8.288, 7.749, 18.098], [0.608, 2.337, 15.515], [5.797, 4.768, 19.126], [4.951, 10.186, 18.49], [0.682, 8.404, 21.178], [4.514, 6.66, 20.703], [5.824, 6.328, 11.9], [3.514, 1.122, 18.197], [9.21, 10.283, 17.349], [7.885, 9.987, 15.548], [8.189, 8.012, 15.366], [4.126, 5.068, 16.116], [0.682, 1.404, 21.177], [7.373, 1.407, 22.708], [0.982, 8.538, 19.129], [9.359, 0.055, 14.396], [1.861, 10.154, 18.18], [4.675, 3.021, 18.548], [2.118, 8.406, 22.709], [8.087, 1.82, 15.78], [7.041, 6.658, 20.899], [1.795, 10.156, 20.892], [9.962, 1.644, 16.968], [2.701, 6.547, 16.883], [2.751, 4.657, 14.698], [9.811, 4.911, 22.654], [7.557, 3.61, 16.504], [9.812, 8.407, 22.649], [8.518, 6.656, 22.282], [4.512, 3.164, 20.703], [9.765, 6.659, 20.693], [7.37, 4.908, 22.712], [3.263, 3.154, 22.287], [8.518, 10.157, 22.279], [5.93, 1.408, 21.187], [9.768, 10.159, 20.693], [3.265, 10.154, 22.285], [6.119, 8.501, 19.157], [9.069, 6.567, 16.278], [3.215, 4.06, 17.765], [1.614, 6.667, 18.545], [3.264, 6.654, 22.287], [5.93, 8.409, 21.186], [8.064, 9.513, 18.747], [1.466, 8.81, 13.806], [0.195, 6.325, 14.896], [1.538, 7.65, 15.58], [1.633, 3.304, 18.611], [9.538, 4.999, 12.502], [9.345, 4.334, 19.042], [3.819, 5.559, 12.946], [0.859, 0.526, 14.126], [5.564, 3.465, 16.772], [0.255, 7.168, 17.201], [1.666, 7.707, 10.744], [6.33, 10.133, 14.366], [3.454, 8.959, 18.226], [8.006, 5.366, 17.636], [0.748, 4.98, 19.059], [1.408, 9.703, 16.319], [8.488, 1.789, 13.773], [0.649, 4.268, 14.041], [7.335, 5.262, 13.25]]}, "notes_on_the_results": {"known_limit": "Where our DFT code holds a lanthanide's 4f shell in the core, it uses pslibrary's PAW files with an added f projector. That projector was set by agreement with VASP, so a repeat in VASP isn't wholly independent. "}, "run_times": ["melt and quench of 2 cells with the learned potential PET-MAD, 64 runs (160 atoms): 2,082 to 7,195 s each on 4 vCPUs (AMD EPYC, Intel Xeon).", "r²SCAN relaxation in our DFT code, 128 runs (160 atoms): 103 to 866 s each on 16 vCPUs (AMD EPYC, Intel Xeon).", "HSE06 single point in our DFT code, 4 runs (160 atoms): 633 to 886 s each on 16 vCPUs (AMD EPYC, Intel Xeon)."]}